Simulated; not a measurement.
{"formula": "C15H10KNO5", "space_group": "P2_1", "property": "relaxed structure and formation energy", "method": {"name": "r²SCAN+rVV10", "program": "dft", "known_error": "On molecular and organic crystals with hydrogen in our tests, none with a Hubbard U, it put 14 formation energies 0.1 eV per atom below their measured enthalpies, and made volumes 5% too small, on average. Its competing phases and elements may have used one too. Put on one zero, their energies agreed within 0.13 meV per atom in nine of ten, but about one magnetic run in fifty ended in another state."}, "notes": ["The hull is built from a list of measured and predicted phases of these elements, in the same method. Most of those were relaxed by a learned potential and then loosely by DFT, which in a few left the potential's cell as it was.", "The formation energy leaves out zero-point energy, which matters with so much hydrogen.", "An organic compound can lie far above the hull and still keep, since its bonds change only over high barriers.", "The groups are judged by their atoms' distances, and leave out bonds to metals.", "A label such as C1 counts that element's sites, in the structure's order.", "The formation energy is relative to bcc K, graphite, O₂ molecules, N₂ molecules and H₂ molecules.", "Our list of phases has no other structure of this formula, so none was compared.", "The gap in r²SCAN+rVV10 is typically 20 to 30% too narrow, by our tests."], "structure": {"cell": {"a": 8.67, "b": 6.501, "c": 11.092, "beta": 99.76}, "sites": [["K", "2a", 0.0807, -0.006, 0.1136], ["C", "2a", 0.0626, 0.4872, 0.3282], ["C", "2a", 0.0664, 0.4833, 0.455], ["C", "2a", 0.2001, 0.484, 0.2814], ["C", "2a", 0.2078, 0.4695, 0.6672], ["C", "2a", 0.2072, 0.4781, 0.5349], ["C", "2a", 0.2588, 0.2749, 0.9089], ["C", "2a", 0.3373, 0.6584, 0.9416], ["C", "2a", 0.346, 0.4805, 0.3605], ["C", "2a", 0.349, 0.4788, 0.489], ["C", "2a", 0.3577, 0.4567, 0.8765], ["C", "2a", 0.3681, 0.9771, 0.4764], ["C", "2a", 0.3705, 0.9795, 0.6031], ["C", "2a", 0.4934, 0.4773, 0.5696], ["C", "2a", 0.4897, 0.4813, 0.3169], ["C", "2a", 0.4968, 0.4753, 0.7023], ["O", "2a", 0.0873, 0.4568, 0.7103], ["O", "2a", 0.1808, 0.3001, 0.9928], ["O", "2a", 0.1872, 0.7495, 0.9168], ["O", "2a", 0.2729, 0.1104, 0.8517], ["O", "2a", 0.3803, 0.9735, 0.2243], ["N", "2a", 0.3531, 0.4741, 0.7438], ["H", "2a", 0.0406, 0.9842, 0.5068], ["H", "2a", 0.0488, 0.995, 0.7329], ["H", "2a", 0.1984, 0.482, 0.1831], ["H", "2a", 0.2064, 0.8934, 0.8917], ["H", "2a", 0.2581, 0.9757, 0.4129], ["H", "2a", 0.2628, 0.9833, 0.6401], ["H", "2a", 0.3688, 0.6252, 0.0397], ["H", "2a", 0.4244, 0.7666, 0.9177], ["H", "2a", 0.4787, 0.4126, 0.9111], ["H", "2a", 0.4902, 0.487, 0.2193]], "relaxed_in": "r²SCAN+rVV10", "before_relaxation": {"source": "a measured one from the Crystallography Open Database", "space_group": "P2_1", "cell": {"a": 8.705, "b": 6.608, "c": 11.173, "beta": 99.1}, "sites": [["K", "2a", 0.0828, 0, 0.1124], ["C", "2a", 0.0681, 0.4837, 0.3321], ["C", "2a", 0.0705, 0.4799, 0.4587], ["C", "2a", 0.2056, 0.4824, 0.2854], ["C", "2a", 0.2088, 0.4688, 0.669], ["C", "2a", 0.2097, 0.4763, 0.5367], ["C", "2a", 0.2556, 0.279, 0.9098], ["C", "2a", 0.336, 0.6566, 0.9393], ["C", "2a", 0.3506, 0.4808, 0.3637], ["C", "2a", 0.3516, 0.4788, 0.4908], ["C", "2a", 0.3558, 0.4564, 0.8773], ["C", "2a", 0.3667, 0.9793, 0.4747], ["C", "2a", 0.3676, 0.9816, 0.6012], ["C", "2a", 0.4949, 0.4782, 0.5707], ["C", "2a", 0.4948, 0.4829, 0.32], ["C", "2a", 0.4968, 0.4753, 0.7032], ["O", "2a", 0.0884, 0.4584, 0.7115], ["O", "2a", 0.1768, 0.3072, 0.993], ["O", "2a", 0.1876, 0.7481, 0.9127], ["O", "2a", 0.2686, 0.1165, 0.8537], ["O", "2a", 0.382, 0.9757, 0.2247], ["N", "2a", 0.353, 0.473, 0.7445], ["H", "2a", 0.0247, 0.9797, 0.5097], ["H", "2a", 0.0284, 0.9871, 0.7211], ["H", "2a", 0.2031, 0.4829, 0.2001], ["H", "2a", 0.211, 0.8672, 0.893], ["H", "2a", 0.2706, 0.9782, 0.4208], ["H", "2a", 0.2719, 0.9826, 0.6319], ["H", "2a", 0.3601, 0.6354, 0.028], ["H", "2a", 0.414, 0.7526, 0.9169], ["H", "2a", 0.4649, 0.4147, 0.9097], ["H", "2a", 0.496, 0.485, 0.2351]]}}, "values": {"formation_energy_eV_per_atom": -0.409, "energy_above_hull_meV_per_atom": 175, "cohesive_energy_eV_per_atom": 5.38, "band_gap_eV": 2.19, "gap_is_direct": true, "least_direct_gap_eV": 2.19, "density_g_per_cm3": 1.74, "volume_Å3_per_atom": 9.63, "magnetic_order": "none", "covalent_groups_of_non_metals_per_formula_unit": {"C15H10NO5": 1}, "dimensions_of_bonding": 2, "is_polar": true, "nearest_neighbours_Å": {"O–H": 1.0, "C–H": 1.08, "C–O": 1.22, "C–C": 1.38, "C–N": 1.4, "K–O": 2.63}, "neighbours": {"K": "6 O at 2.63 to 2.97 Å [distorted KO₆ trigonal prism]", "C1, C2, C3, C11, C12 and C14": "1 H at 1.08 to 1.09 Å and 2 C at 1.38 to 1.41 Å (C–C–C 120 to 121°)", "C4 and C15": "1 O at 1.22 to 1.23 Å, 1 N at 1.40 Å and 1 C at 1.47 Å", "C5, C8, C9 and C13": "3 C at 1.38 to 1.47 Å", "C6": "2 O at 1.25 and 1.26 Å (127° apart) and 1 C at 1.54 Å", "C7": "2 H at 1.10 Å (107° apart), 1 O at 1.41 Å and 1 C at 1.52 Å (O–C–C 116°)", "C10": "1 H at 1.09 Å, 1 N at 1.47 Å and 2 C at 1.52 and 1.54 Å", "O1 and O5": "1 C at 1.22 to 1.23 Å and 1 K at 2.64 to 2.68 Å", "O2": "1 C at 1.25 Å and 2 K at 2.63 and 2.69 Å", "O3": "1 H at 1.00 Å, 1 C at 1.41 Å and 2 K at 2.83 and 2.97 Å", "O4": "1 C at 1.26 Å", "N": "3 C (2 at 1.40 and 1 at 1.47 Å)", "H1, H2, H3, H5, H6, H7, H8, H9 and H10": "1 C at 1.08 to 1.10 Å", "H4": "1 O at 1.00 Å, facing 1 O at 1.61 Å (O–H···O 168°)"}, "shortest_distances_of_other_pairs_Å": {"K–C": 3.24}, "lowest_mixture_of_other_formulas": [{"formula": "C", "share_of_atoms": 0.453}, {"formula": "NH3·H2O", "space_group": "Pbca", "share_of_atoms": 0.219, "formation_energy_eV_per_atom": -0.675}, {"formula": "H2O", "space_group": "R-3", "share_of_atoms": 0.164, "formation_energy_eV_per_atom": -1.067, "structure_is_from": "the Materials Project"}, {"formula": "K4(CO3)2·3H2O", "space_group": "C2/c", "share_of_atoms": 0.164, "formation_energy_eV_per_atom": -1.595, "structure_is_from": "the Materials Project"}], "energy_above_that_mixture_meV_per_atom": 175}, "measured": ["Measured at 100 K: a = 8.705 Å, b = 6.608 Å, c = 11.173 Å and β = 99.10° (Inorganic Chemistry, 2012; COD 4330485). The relaxed volume is 2.9% smaller. In the measured cell, the relaxed fractional coordinates put every atom but H within 0.07 Å of its measured place, and every H within 0.22 Å. A measured place of H is often rough, above all where it was found with X-rays, which hardly see H and put it too near the atom that it is bonded to."], "notes_on_the_results": {"notes": ["DFT reaches this structure both by itself and after a learned potential has taken the relaxation's first steps. No distortion of lower symmetry was looked for, except any that an order of spins or orbitals brings, so the crystal may be unstable against one.", "The strongest bonds, judged by their lengths, form layers, and the shortest contact between those is H–H at 2.14 Å. Between atoms other than H it is C–O at 3.12 Å.", "No moments survive from a start with parallel spins.", "The band gap is direct, at the zone-boundary point k = (0, 0, 0.5). The valence bands are as high at a point near k = (0.2, 0, −0.31), to within 0.01 eV. Here k is in the reciprocal axes of the conventional cell."]}, "run_times": {"relaxation_and_ground_state": ["The learned potential PET-MAD, first guess at the structure, which DFT may not use (64 atoms): 48 s on 4 vCPUs (AMD EPYC).", "r²SCAN+rVV10 single point, 2 runs (64 atoms, 18 k-points, spin-polarised): 20 to 27 s each on 16 vCPUs (AMD EPYC).", "r²SCAN+rVV10 relaxation, 3 runs (64 atoms): from 28 s (60 k-points, 2 steps) to 51 s (18 k-points, 14 steps) on 16 vCPUs (AMD EPYC), summing to 1.9 min.", "r²SCAN+rVV10 single point with band energies, 2 runs (64 atoms, 18 k-points): 31 s (bands at 27 k-points) and 43 s (bands at 54 k-points) on 16 vCPUs (AMD EPYC).", "Together these used 66 vCPU-minutes."]}}